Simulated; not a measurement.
{"formula": "Hg2SnSe4", "space_group": "I-4", "property": "surface energy and band edges", "of": {"face": "(1 1 0)", "terminations": ["Se, with HgSn at 0.27 Å beneath it as cut", "Se, with Hg at 0.08 Å beneath it as cut"]}, "method": {"name": "r²SCAN+rVV10 on a slab", "program": "dft"}, "notes": ["The cut breaks 4.2 Hg–Se (2.68 Å) and 2.1 Sn–Se (2.55 Å) bonds per nm², for the two new faces together.", "The slab's two sides differ, so its energy and stress are their means, and any pair of numbers is in the order of the terminations.", "The slab is bare and stoichiometric. A learned potential (PET-OMat) chose its cut.", "The values leave out spin–orbit coupling.", "The remaining notes are on the crystal's structure and ground state.", "Without spin–orbit coupling, a narrow gap in r²SCAN+rVV10 of a compound of Sb, Te, Hg or Tl can be too wide as well as too narrow.", "With spin–orbit coupling a gap in r²SCAN+rVV10 is usually too narrow, so it needn't be nearer the real one than the gap without."], "caution": "Some of these results are doubtful; see the notes after them.", "values": {"mean_surface_energy_J_per_m2": null, "ionisation_energy_eV": null, "electron_affinity_eV": null}, "structure": {"cell": {"a": 5.821, "c": 11.62}, "sites": [["Hg", "2a", 0, 0, 0], ["Hg", "2c", 0, 0.5, 0.25], ["Sn", "2b", 0, 0, 0.5], ["Se", "8g", 0.2069, 0.2734, 0.637]], "relaxed_in": "r²SCAN+rVV10", "starting_structure": "a measured one from the Crystallography Open Database", "slab": {"atoms": 84, "thickness_A": 24.7, "surface_cell": {"a": 7.12, "b": 13.65, "gamma": 100.1}}}, "ground_state": {"method": "r²SCAN+rVV10", "program": "dft", "energy_above_hull_meV_per_atom": 12, "magnetic_order": "none"}, "notes_on_the_results": {"notes": ["As cut, the slab has an electric field inside, from a polar cut or from charge that passes between its sides, and it wasn't relaxed. Another termination of this face needn't have one. Such a field tilts a slab's levels, and makes its energy depend on its thickness. So its figures are unreliable, and none is given as a value."], "on_the_method": {"known_error": "None applies, since it gives no value."}}, "run_times": {"this_property": ["The learned potential PET-OMat, first guess at the structure, which DFT may not use (7 atoms): 11 s on 4 vCPUs (AMD EPYC).", "The learned potential PET-OMat, screening and relaxations of candidate slabs, 5 runs (at most 128 atoms): from 60 s (1 face) to 8.6 min (14 faces) on 16 vCPUs (AMD EPYC), summing to 15 min.", "r²SCAN+rVV10 single point, 32 runs: from 21 s (14 atoms, 90 k-points) to 6.3 min (84 atoms, 32 k-points, cell with vacuum) on 16 vCPUs (AMD EPYC), summing to 64 min.", "r²SCAN+rVV10 single point, 3 runs (7 atoms): from 22 s (165 k-points) to 33 s (176 k-points) on 4 vCPUs (AMD EPYC), summing to 82 s.", "r²SCAN+rVV10 relaxation in a fixed cell, 5 runs (8 k-points, cell with vacuum): from 73 s (42 atoms, 6 steps) to 6.0 min (56 atoms, 15 steps) on 16 vCPUs (AMD EPYC), summing to 18 min.", "r²SCAN+rVV10 single point with band energies, 2 runs (cell with vacuum): 3.2 min (56 atoms, 15 k-points, bands at 22 k-points) and 6.1 min (84 atoms, 12 k-points, bands at 17 k-points) on 16 vCPUs (AMD EPYC).", "r²SCAN+rVV10 single point with band energies, 2 runs (7 atoms, bands at 1 k-point): 10 s (75 k-points) and 11 s (5×5×5 k-mesh) on 4 vCPUs (AMD EPYC).", "HSE06 single point with band energies (7 atoms, 75 k-points, bands at 2 k-points): 21 s on 16 vCPUs (AMD EPYC).", "HSE06 single point, 2 runs (6 k-points, cell with vacuum): 4.3 min (42 atoms) and 12 min (56 atoms) on 16 vCPUs (AMD EPYC).", "Together these used 33 vCPU-hours.", "These runs were for 9 cuts of its faces together."]}}